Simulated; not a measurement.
{"formula": "BaMgPt2Sn", "space_group": "I-4m2", "property": "orbital make-up of the electronic states", "method": {"name": "r²SCAN, with Löwdin's projections of the states", "program": "our DFT code", "known_error": "In our tests on 61 crystals, our DFT code and VASP agreed within 0.05 eV on a centre and 1 point on a share nine times in ten, but another choice of orbitals often changes a share by 10 to 60% of itself, and typically moves a centre by 0.1 eV, or by 0.3 for an early metal's d and 0.7 for a metal's p."}, "notes": ["Our DFT code projects the states on free atoms' orbitals, made orthogonal by Löwdin's method, and our own script averages over energy, so counts and shares are approximate.", "A shell's centre is the mean energy of the middle 80% of its filled states, over all its element's atoms, and its marks are the means around their 10% and 90% points. Its count includes its share of the bonds, so a formally empty shell has one too.", "Energies are from the Fermi level, and states are counted down to −12 eV, or −17 for Ba 5p, Sn 5s and Sn 5p. A shell may have gaps between its marks, so its centre is a mean and needn't be a level. Weight in a distant band can pull a mark far out, and the centre too.", "Densities of states are of both spins, and are converged to about 5%, except beside narrow peaks and in dips. Those at the Fermi level are averaged over about 0.1 eV, so beside a steep edge they take in its tail.", "The rest of the states lies in shells that aren't named, such as most elements' outer s, or in no orbital, as between the atoms. Most metals' empty p shells aren't projected on, so their neighbours' counts and shares take in part of that weight.", "The empty d shell of Ba is projected on for the shares, and not for the counts.", "The d shell of Ba is wide enough to take in part of the neighbours' states, so its weight at the Fermi level can be too high.", "These states are calculated without spin–orbit coupling, which would split Ba 5p, Pt 5d and Sn 5p."], "values": {"filled_shells": {"Ba 5p": {"electrons_per_atom": 6.0, "centre_eV": -13.43, "lower_mark_eV": -13.6, "upper_mark_eV": -12.7}, "Pt 5d": {"electrons_per_atom": 9.3, "centre_eV": -3.2, "lower_mark_eV": -4.3, "upper_mark_eV": -1.9}, "Sn 5s": {"electrons_per_atom": 1.6, "centre_eV": -7.66, "lower_mark_eV": -9.1, "upper_mark_eV": -1.7}, "Sn 5p": {"electrons_per_atom": 3.1, "centre_eV": -3.38, "lower_mark_eV": -5.7, "upper_mark_eV": -0.4}}, "states_at_the_fermi_level_per_eV_per_atom": 0.5, "mean_states_per_eV_per_atom_in_ranges_from_the_fermi_level": {"−1.5 to 0 eV": 0.42, "−0.3 to 0 eV": 0.5, "0 to 0.3 eV": 0.52, "0 to 1.5 eV": 0.48}, "shares_at_the_fermi_level_percent": {"Sn 5p": 29, "Pt 5d": 24, "Ba 5d": 19, "Sn 5s": 3, "the rest": 25}, "states_at_the_fermi_level_per_eV_per_atom_of_its_element": {"Ba 5d": 0.47, "Pt 5d": 0.3, "Sn 5s": 0.063, "Sn 5p": 0.73}}, "structure": {"cell": {"a": 4.469, "c": 11.712}, "sites": [["Ba", "2a", 0, 0, 0], ["Mg", "2c", 0, 0.5, 0.25], ["Pt", "4e", 0, 0, 0.3827], ["Sn", "2d", 0, 0.5, 0.75]], "relaxed_in": "r²SCAN", "starting_structure": "a calculated one from the Alexandria database"}, "ground_state": {"method": "r²SCAN", "program": "our DFT code", "energy_above_hull_meV_per_atom": 95, "magnetic_order": "none"}, "notes_on_the_results": {"notes": ["Within 1.5 eV of the Fermi level the density of states, per eV and atom and averaged over about 0.1 eV, is highest (0.64) at +0.75 eV. Within 1.5 eV of the Fermi level it is lowest (0.28) at −1.15 eV."]}, "run_times": {"this_property": ["Our DFT code, r²SCAN single point with density of states, 2 runs (5 atoms, 9×9×9 k-mesh, 16×16×16 k-mesh for the density of states): 19 to 27 s each on 16 vCPUs (Intel Xeon).", "Of these, the runs added for the analysis of the shells (methods run: r²SCAN) used 7.2 vCPU-minutes.", "Of these, the runs added for the analysis of the Fermi level (methods run: r²SCAN) used 5.1 vCPU-minutes.", "A calculation may also rest on runs that weren't added for it."]}}